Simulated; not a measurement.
{"formula": "Cr2XeF10", "space_group": "P-1", "property": "refractive index and optical absorption", "method": {"name": "r²SCAN+U+rVV10 by independent particles, moved to HSE06's gap, without excitons, local fields, phonons or spin–orbit coupling", "program": "dft", "known_error": "We have no test on magnets, and in our tests on 54 other crystals with direct gaps over 1.2 eV, it missed the refractive index measured below the gap by 3% on average."}, "notes": ["The onsets share the error of HSE06's gap. In our tests on 44 magnetic insulators of 3d metals, HSE06 missed the measured gap, mostly an edge of absorption, by 0.7 eV on average, and was usually too wide.", "Coordinates of k are in the reciprocal axes of the conventional cell.", "The remaining notes are on the crystal's structure and ground state.", "In our tests on five chlorides and bromides, the gap in r²SCAN with a U was up to 1.5 eV too narrow. We have tested no fluoride, whose gap may be several eV too narrow.", "r²SCAN+U+rVV10 can choose the wrong magnetic order, or give one to a crystal that really has none."], "caution": "Some of these results are doubtful; see the notes after them.", "structure": {"cell": {"a": 8.357, "b": 9.118, "c": 10.274, "alpha": 77.2, "beta": 81.1, "gamma": 87.84}, "sites": [["Cr", "2i", 0.0856, 0.3406, 0.2085], ["Cr", "2i", 0.1039, 0.7443, 0.0608], ["Cr", "2i", 0.2143, 0.2522, 0.5241], ["Cr", "2i", 0.2899, 0.0802, 0.8749], ["Xe", "2i", 0.2999, 0.8784, 0.4301], ["Xe", "2i", 0.4223, 0.4843, 0.7745], ["F", "2i", 0.0554, 0.6496, 0.926], ["F", "2i", 0.0611, 0.5635, 0.1845], ["F", "2i", 0.0674, 0.1275, 0.5109], ["F", "2i", 0.0895, 0.654, 0.6744], ["F", "2i", 0.0946, 0.3886, 0.5781], ["F", "2i", 0.1066, 0.1494, 0.2291], ["F", "2i", 0.1036, 0.8394, 0.1871], ["F", "2i", 0.1306, 0.2233, 0.9204], ["F", "2i", 0.1291, 0.9287, 0.9263], ["F", "2i", 0.2213, 0.3493, 0.3395], ["F", "2i", 0.2154, 0.1389, 0.7056], ["F", "2i", 0.2541, 0.3927, 0.0827], ["F", "2i", 0.262, 0.6787, 0.4023], ["F", "2i", 0.3068, 0.7059, 0.0277], ["F", "2i", 0.3375, 0.0457, 0.0348], ["F", "2i", 0.3617, 0.0925, 0.4596], ["F", "2i", 0.405, 0.3306, 0.5222], ["F", "2i", 0.4259, 0.9627, 0.806], ["F", "2i", 0.4098, 0.7003, 0.7382], ["F", "2i", 0.4452, 0.2394, 0.8161]], "relaxed_in": "r²SCAN+U+rVV10 (U = 1 eV on Cr)", "starting_structure": "a measured one from the Crystallography Open Database"}, "values": {"refractive_index_at_long_wavelengths": 1.69, "electronic_permittivity": 2.84, "refractive_index_at_589_nm": 1.73, "refractive_index_at_589_nm_by_polarisation": {"at 35° from c": 1.64, "at 37° from a": 1.69, "at 9° from b": 1.84}, "birefringence_at_long_wavelengths": 0.194, "birefringence_at_589_nm": 0.197, "abbe_number": null, "onset_of_direct_absorption_at_1_per_μm_eV": 2.81, "onset_above_band_gap_eV": 0.16, "onset_of_direct_absorption_at_10_per_μm_eV": 5.05, "direct_absorption_at_589_nm_per_μm": 0, "efficiency_of_an_ideal_solar_cell_0.5_μm_thick_by_direct_absorption_percent": 5.0}, "ground_state": {"method": "r²SCAN+U+rVV10", "program": "dft", "energy_above_hull_meV_per_atom": 3, "magnetic_order": "ferrimagnetic", "kind_of_order_is_decided_in_this_method": false}, "notes_on_the_results": {"notes": ["Every transition is moved up by 1.77 eV, which makes the least direct gap 2.65 eV, as in HSE06. That is also its band gap.", "The transition across r²SCAN+U+rVV10's least direct gap, at the zone-boundary point k = (0, 0.5, 0), is forbidden or nearly so: its Kane energy 2|p|²/m is under 0.01 eV. No transition at that point up to 3.0 eV higher has a mean Kane energy of 1 eV.", "Some polarisation reaches 1 per μm at 2.79 eV, and each has done so by 3.49 eV. But they don't all reach it at once until 4.17 eV.", "Up to 10 eV, the mean ε₂, smoothed by 0.1 eV, has 5 peaks, of which the lowest in energy and the most prominent are 0.21 at 2.9 eV, 1.5 at 5.4 eV, 3.5 at 7.3 eV and 3.5 at 8.4 eV.", "The mean index rises by 0.0395 from 656 to 486 nm, for an Abbe number of 18.4, which doesn't count, since the crystal absorbs at or near those wavelengths.", "Sunlight (AM1.5G) offers 4.5 mA/cm² above the band gap of 2.65 eV, of which a film 500 nm thick on a mirror, with no reflection at its front, absorbs 2.3. With only the radiative loss of a perfect absorber with that gap, a film's efficiency would be 5.0%. That is as uncertain as the absorption near the edge.", "The shift exceeds the gap that it corrects, so the strength of the absorption near the edge is uncertain. Where that absorption is strong, the index is uncertain too, even at long wavelengths. In a magnet one shift for all transitions is crude, and those within an ion's own shell, which colour many such crystals, are missing. Local fields would lower the index and the absorption most for light polarised perpendicular to its layers. In our tests on four layered semiconductors, that index less the one within the layers was 0.2 to 0.6 too high, so a large birefringence may be half the real one, and a small one many times too small or of the wrong sign. If p, d or f levels of Xe form a band edge, spin–orbit coupling mixes them, which can brighten a weak or forbidden transition, though not one that parity forbids, and can shrink the spread between polarisations.", "The remaining notes are on the crystal's structure and ground state.", "The magnetic order is undecided, since the lowest states are too close to rank with confidence."]}, "run_times": {"this_property": ["HSE06 single point with band energies (52 atoms, 12 k-points, bands at 6 k-points, spin-polarised): 1.7 min on 32 vCPUs (AMD EPYC).", "r²SCAN+U+rVV10 single point with independent-particle optics (52 atoms, 48 k-points, 415 bands, k·p interpolation between the k-points, spin-polarised): 4.3 min on 16 vCPUs (AMD EPYC).", "r²SCAN+U+rVV10 single point with independent-particle optics (52 atoms, 48 k-points, 1 k-point for the optics, 107 empty bands, spin-polarised): 5.2 min on 16 vCPUs (AMD EPYC).", "Together these used 3.4 vCPU-hours."]}}